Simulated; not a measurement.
{"formula": "C18H26N4NiO4", "space_group": "P-1", "property": "relaxed structure and formation energy", "method": {"name": "r²SCAN+rVV10", "program": "dft", "known_error": "On molecular and organic crystals with hydrogen in our tests, none with a Hubbard U, it put 14 formation energies 0.1 eV per atom below their measured enthalpies, and made volumes 5% too small, on average. Its competing phases and elements may have used any of our builds. Put on one zero, their energies agreed within 0.13 meV per atom in nine of ten, but about one magnetic run in fifty ended in another state."}, "notes": ["DFT took every step of the relaxation. No distortion of lower symmetry was looked for, except any that an order of spins or orbitals brings, so the crystal may be unstable against one.", "The hull is built from a list of measured and predicted phases of these elements, in the same method. Most of those were relaxed by a learned potential and then loosely by DFT, which in a few left the potential's cell as it was.", "In our tests the cohesive energies of 22 transition metals missed by 0.4 eV per atom on average, and a compound carries its elements' errors in proportion.", "The formation energy leaves out zero-point energy, which matters with so much hydrogen.", "The cohesive energy is relative to free atoms, and not to free molecules.", "An organic compound can lie far above the hull and still keep, since its bonds change only over high barriers.", "The groups are judged by their atoms' distances, and leave out bonds to metals.", "A label such as N1 counts that element's sites, in the structure's order.", "The formation energy is relative to N₂ molecules, H₂ molecules, ferromagnetic fcc Ni, graphite and O₂ molecules.", "Our list of phases has no other structure of this formula, so none was compared.", "Without a U, the gap in r²SCAN+rVV10 of a compound with moments on an open d shell can be several times too narrow.", "r²SCAN+rVV10 can choose the wrong magnetic order, or give one to a crystal that really has none."], "caution": "Some of these results are doubtful; see the notes after them.", "values": {"formation_energy_eV_per_atom": -0.251, "energy_above_hull_meV_per_atom": 142, "cohesive_energy_eV_per_atom": 4.68, "band_gap_eV": 2.83, "gap_is_direct": false, "least_direct_gap_eV": 3.12, "density_g_per_cm3": 1.52, "volume_Å3_per_atom": 8.67, "magnetic_order": "ferromagnetic", "kind_of_order_is_decided_in_this_method": false, "net_moment_μB_per_formula_unit": 2.0, "covalent_groups_of_non_metals_per_formula_unit": {"C7H10N2": 2, "C2H3O2": 2}, "dimensions_of_bonding": 0, "is_polar": false, "nearest_neighbours_Å": {"H–C": 1.08, "C–O": 1.26, "N–C": 1.35, "N–Ni": 2.06}, "neighbours": {"N1": "2 C at 1.35 Å (116° apart) and 1 Ni at 2.06 Å", "N2": "3 C (1 at 1.35 and 2 at 1.45 Å)", "H1, H2, H3, H4, H5, H6, H7, H8, H9, H10, H11, H12 and H13": "1 C at 1.08 to 1.10 Å", "Ni": "2 N at 2.06 Å and 4 O (2 at 2.07 and 2 at 2.14 Å)", "C1": "3 H (2 at 1.09 and 1 at 1.10 Å) and 1 C at 1.50 Å", "C2": "2 O at 1.26 and 1.27 Å (120° apart) and 1 C at 1.50 Å", "C3 and C6": "1 H at 1.08 Å, 1 N at 1.35 Å and 1 C at 1.38 Å (N–C–C 124°)", "C4 and C8": "1 H at 1.08 Å and 2 C at 1.38 to 1.42 Å (C–C–C 120°)", "C5 and C9": "3 H at 1.09 to 1.10 Å and 1 N at 1.45 Å", "C7": "1 N at 1.35 Å and 2 C at 1.41 and 1.42 Å", "O1 and O2": "1 C at 1.26 to 1.27 Å and 1 Ni at 2.07 to 2.14 Å (C–O–Ni 87 to 90°)"}, "lowest_mixture_of_other_formulas": [{"formula": "NH3·H2O", "space_group": "Pbca", "share_of_atoms": 0.528, "formation_energy_eV_per_atom": -0.675}, {"formula": "C", "share_of_atoms": 0.311}, {"formula": "CH4", "space_group": "I-43m", "share_of_atoms": 0.141, "formation_energy_eV_per_atom": -0.258, "structure_is_from": "the Materials Project"}, {"formula": "Ni", "share_of_atoms": 0.019}], "energy_above_that_mixture_meV_per_atom": 142}, "structure": {"cell": {"a": 8.064, "b": 7.461, "c": 7.751, "alpha": 92.43, "beta": 99.64, "gamma": 90.62}, "sites": [["N", "2i", 0.1785, 0.8472, 0.9039], ["N", "2i", 0.452, 0.4659, 0.277], ["H", "2i", -0.0452, 0.8415, 0.519], ["H", "2i", 0.0541, 0.6079, 0.9245], ["H", "2i", 0.0117, 0.3735, 0.5718], ["H", "2i", 0.1623, 0.7694, 0.5263], ["H", "2i", 0.2593, 0.4153, 0.8233], ["H", "2i", 0.2242, 0.3406, 0.1521], ["H", "2i", 0.2115, 0.4853, 0.3374], ["H", "2i", 0.2982, 0.2699, 0.3648], ["H", "2i", 0.3282, 0.0657, 0.8765], ["H", "2i", 0.4044, 0.2985, 0.6505], ["H", "2i", 0.3815, 0.7143, 0.3698], ["H", "2i", 0.4457, 0.1039, 0.2241], ["H", "2i", 0.5599, 0.2813, 0.8403], ["Ni", "1a", 0, 0, 0], ["C", "2i", 0.0374, 0.7638, 0.4466], ["C", "2i", 0.0374, 0.8462, 0.2737], ["C", "2i", 0.1651, 0.6672, 0.8867], ["C", "2i", 0.2829, 0.5584, 0.8286], ["C", "2i", 0.2881, 0.3858, 0.2829], ["C", "2i", 0.3183, 0.9209, 0.8613], ["C", "2i", 0.4295, 0.6353, 0.783], ["C", "2i", 0.4448, 0.8245, 0.8035], ["C", "2i", 0.5317, 0.3399, 0.7116], ["O", "2i", 0.0659, 0.2126, 0.8596], ["O", "2i", 0.1334, 0.9783, 0.261]], "relaxed_in": "r²SCAN+rVV10", "before_relaxation": {"source": "a measured one from the Crystallography Open Database", "space_group": "P-1", "cell": {"a": 7.755, "b": 7.867, "c": 8.28, "alpha": 90.46, "beta": 96.24, "gamma": 93.25}, "sites": [["N", "2i", 0.1681, 0.8477, 0.913], ["N", "2i", 0.4787, 0.473, 0.2604], ["H", "2i", 0.0224, 0.8478, 0.5269], ["H", "2i", 0.0392, 0.6318, 0.9436], ["H", "2i", 0.0506, 0.3124, 0.5781], ["H", "2i", 0.1498, 0.7162, 0.4722], ["H", "2i", 0.2229, 0.4509, 0.8475], ["H", "2i", 0.2454, 0.3553, 0.2085], ["H", "2i", 0.2488, 0.5008, 0.3395], ["H", "2i", 0.3269, 0.3263, 0.3871], ["H", "2i", 0.3393, 0.0255, 0.8601], ["H", "2i", 0.3864, 0.3109, 0.6745], ["H", "2i", 0.4121, 0.7074, 0.3045], ["H", "2i", 0.4619, 0.1407, 0.2307], ["H", "2i", 0.4872, 0.306, 0.849], ["Ni", "1a", 0, 0, 0], ["C", "2i", 0.0444, 0.7716, 0.4412], ["C", "2i", 0.0622, 0.8709, 0.2885], ["C", "2i", 0.1406, 0.678, 0.9068], ["C", "2i", 0.2512, 0.5674, 0.85], ["C", "2i", 0.3108, 0.4084, 0.3024], ["C", "2i", 0.3167, 0.9081, 0.8591], ["C", "2i", 0.408, 0.6312, 0.7954], ["C", "2i", 0.4368, 0.8089, 0.8028], ["C", "2i", 0.4934, 0.3437, 0.7396], ["O", "2i", 0.0492, 0.1693, 0.8339], ["O", "2i", 0.1752, 0.9855, 0.2841]]}}, "measured": ["Measured at 310 K: a = 7.755 Å, b = 7.867 Å, c = 8.280 Å, α = 90.46°, β = 96.24° and γ = 93.25° (source paper unknown; COD 8105410). The relaxed volume is 8.4% smaller. In the measured cell, the relaxed fractional coordinates put the farthest atom 0.62 Å from its measured place. One Ni atom's 2 nearest O in the measured crystal lie at a mean of 1.97 Å, and in the relaxed one the same atoms lie at a mean of 2.07 Å. One Ni atom's 2 nearest N in the measured crystal lie at a mean of 2.01 Å, and in the relaxed one the same atoms lie at a mean of 2.06 Å. Either the calculation or the measurement may be at fault, since published coordinates are often much less sure than the cell."], "notes_on_the_results": {"notes": ["The crystal's relaxation moved far from the starting structure.", "Its volume ends 8% smaller and its cell's c ends 6% shorter than in the measured structure from which it began. The calculation leaves out thermal and zero-point expansion.", "The strongest bonds, judged by their lengths, form separate NiC₁₈O₄N₄H₂₆ groups, and the shortest contact between those is H–O at 2.22 Å. Between atoms other than H it is C–O at 3.14 Å.", "The magnetic order is undecided, since the lowest states are too close to rank with confidence. The spins lie 7.5 Å or more apart and hardly couple, so they would be paramagnetic at all but the lowest temperatures.", "The band gap runs from the top of the valence bands at the zone-boundary point k = (0.5, 0, −0.5) in the majority spin to the bottom of the conduction bands at the zone-boundary point k = (0.5, 0, 0) in the other. The least direct gap within one spin lies at the zone-boundary point k = (0.5, 0, 0). Here k is in the reciprocal axes of the conventional cell."]}, "run_times": {"relaxation_and_ground_state": ["The learned potential PET-OMat, first guess at the structure, which DFT may not use (53 atoms): 32 s on 4 vCPUs (Intel Xeon).", "r²SCAN+rVV10 single point, 32 runs: from 5 s (53 atoms, 18 k-points, spin-polarised, light settings) to 41 s (106 atoms, 40 k-points, spin-polarised, light settings) on 16 vCPUs, summing to 7.7 min.", "r²SCAN+rVV10 relaxation, 12 runs (spin-polarised): from 10 s (53 atoms, 18 k-points, 2 steps) to 91 s (106 atoms, 45 k-points, 2 steps) on 16 vCPUs, summing to 9.0 min.", "r²SCAN+rVV10 single point with band energies, 2 runs (53 atoms, 90 k-points, spin-polarised): 39 s (bands at 109 k-points) and 54 s (bands at 54 k-points) on 16 vCPUs.", "Together these used 4.9 vCPU-hours."]}}